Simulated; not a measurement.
{"material": "amorphous SiO₂/largely crystalline HfO₂ with an oxide layer of 50% Dy and 50% La, at 3.6×10¹⁴ cations/cm²", "family": "thinner and thicker dipole layers between amorphous silica and largely crystalline hafnia", "design": {"dopant": "La", "codopant": "Dy", "share": 50, "cations": 4}, "added_cations_1e14_per_cm2": {"Dy": 1.81, "La": 1.81}, "method": "Learned potentials made this structure. NEP89 quenched the two films, and PET-MAD relaxed them, and then, with every mass set to 25 u, melted the middle of the stack at 5000 K, held it at 3200 K for 4.5 ps, cooled it to 1400 K in 9 ps and then to 100 K, and relaxed it. r²SCAN in our DFT code at 500 eV (PAW, Γ point, dipole correction) then relaxed it for up to 12 steps, towards 0.12 eV/Å. Atoms tagged 0 stayed where the potentials put them, and those tagged 2 moved as one body. The undoped stacks' and crystalline oxides' values were calculated beforehand in our DFT code, with the same PAW files. A threshold shift is the vacuum step of a blank, which is the same stack with a layer of HfO₂, less this stack's. The learned potential is poor for open 4f shells, so it melted Y in place of Dy, and only the DFT relaxation tells the two apart. There Dy is trivalent, with its 4f electrons held in the core, so their levels are left out of the gap. The blank's layer has as many cations as this one. What HSE06 adds to the blank is taken from a blank with eight. No cell was tested for whether bonds still join the silica to the hafnia.", "check_against_measurements": "At this dose the method failed its check. With La, Al and Y, mean shifts from the blank were 0.165 V off, where predicting no shift gives 0.166, though the three came out in the measured order. From the stack with no layer, which wasn't the check's zero, they were 0.05 V off. The measured values were interpolated or scaled from other doses, and the other elements and quantities are unchecked at this one. Measured with Dy alone, in other stacks: about −0.25 V from a 1 nm cap, of which an unknown share reached the interface (Van Elshocht et al., Journal of Vacuum Science and Technology B 27, 209, 2009). Measured with La alone, in other stacks: −55 mV for each 10¹⁴/cm² (Suarez-Segovia et al., IEEE Electron Device Letters), and −0.35 V from a cap of unknown dose (Sato et al., VLSI Symposium 2008).", "limits": "There is no silicon channel, gate metal or fixed charge, and the layer was put at the interface by hand. The potentials have no explicit long-range electrostatics. PET-MAD's energies favour large dipoles more than r²SCAN's do, so it probably exaggerates differences between layers. The slab's free faces can set its gap. The melt's height is fixed by an assumed volume for each oxide, which the added thickness mostly repeats.", "note": "This is one small glass. Its step scatters from glass to glass by 0.6 to 1.2 V, depending on the layer, so only the mean of many is a prediction. A state's shares are as our DFT code divides it among the atoms, and another division would give other shares.", "caution": "Some of these results are doubtful; see the notes after them.", "zero_of_the_shifts": "The blank only adds HfO₂ to HfO₂, which should shift nothing, yet its vacuum step lies 0.21 ± 0.05 V from that of the stack with no layer, for an unknown cause. So the zero of these shifts is unsure by about that much, and those from the blank were mostly more negative than the measured ones.", "threshold_shift_of_all_cells_V": {"mean": -0.312, "standard_error": 0.072, "cells": 128, "mean_from_the_stack_with_no_layer": -0.099}, "r2SCAN": {"vacuum_step_hafnia_less_silica_eV": 0.893, "slab_gap_eV": 2.568, "highest_filled_state_shares": {"Si": 0.01, "O": 0.94, "Hf": 0.03, "Dy": 0.01, "La": 0.01}, "lowest_empty_state_shares": {"Si": 0.34, "O": 0.65, "Hf": 0.0, "Dy": 0.0, "La": 0.0}, "threshold_shift_V": -2.549, "largest_force_left_eV_per_angstrom": 0.12, "dopants": {"Dy": {"effective_coordination_number": 6.5, "oxygen_bond_angstrom": 2.29, "share_of_its_oxygens_on_Si": 0.08, "share_of_its_oxygens_on_Hf": 0.92}, "La": {"effective_coordination_number": 3.82, "oxygen_bond_angstrom": 2.284, "share_of_its_oxygens_on_Si": 0.25, "share_of_its_oxygens_on_Hf": 0.88}}, "Si_O_Si_bridges": 45, "oxygens_on_one_Si": 5, "O_O_bonds": 0}, "structure_from_the_learned_potentials": {"cell_angstrom": [10.5, 10.5, 28.0], "elements": "Si O O Si O O Si O O O O O O O O O O O Si Si O Si O O O O Si Si O O Si O O Si Si O Si O Si Si O O O O Si Si O O O O O O O Si Si O O O Si Si Si O O Si O O O Si O O O Si O O O O Hf O O O O Hf O O O O Hf O O O O O O Hf O Hf O O Hf O O O O Hf Hf Hf Hf Hf O Hf Hf Hf Hf O Hf Hf Hf O Hf O O O O Hf O Hf O O O O O O O O O O Hf O O Hf O Hf O O O O Dy La Dy La O O O O", "tags": "0010011010001101100100001001101110110010011110000110110111001001011101011112112111121122221212222122122211212111212211221112211122121222112221121111111111", "positions_angstrom": [[9.808, 4.388, 6.097], [6.827, 3.411, 7.891], [1.67, 7.482, 11.82], [0.954, 9.727, 6.544], [6.502, 7.398, 5.548], [4.819, 6.755, 10.086], [2.894, 4.426, 9.082], [2.878, 5.903, 8.453], [8.678, 7.899, 9.775], [0.759, 0.532, 5.558], [5.803, 4.938, 6.1], [9.678, 7.114, 7.552], [6.082, 5.642, 12.212], [4.224, 1.352, 11.734], [9.866, 4.404, 7.712], [2.915, 8.27, 9.342], [7.474, 8.631, 13.837], [4.779, 7.23, 7.385], [6.358, 0.833, 6.532], [7.34, 9.244, 12.37], [8.28, 4.0, 5.702], [10.03, 7.358, 5.989], [0.396, 3.266, 5.604], [7.738, 0.859, 7.431], [6.609, 4.311, 10.18], [0.888, 8.255, 5.863], [6.811, 3.658, 6.294], [9.442, 9.243, 10.343], [2.556, 9.925, 11.358], [4.859, 0.7, 7.248], [0.133, 3.41, 8.65], [6.538, 8.203, 11.402], [6.292, 2.845, 12.273], [3.263, 0.778, 7.683], [5.857, 3.298, 9.183], [2.391, 4.296, 10.633], [3.914, 7.117, 8.728], [10.159, 9.804, 7.566], [5.825, 1.495, 11.521], [6.037, 6.415, 6.743], [4.265, 3.652, 8.71], [9.46, 6.099, 13.899], [5.949, 1.825, 9.891], [1.644, 3.694, 8.337], [5.412, 7.04, 11.641], [0.844, 1.93, 6.409], [7.196, 6.24, 7.902], [6.655, 10.052, 5.551], [10.175, 5.834, 5.422], [1.718, 1.925, 11.546], [9.889, 8.403, 15.526], [2.39, 1.992, 6.972], [0.508, 9.086, 10.088], [2.913, 0.912, 10.926], [7.415, 8.677, 5.945], [8.895, 9.4, 11.834], [10.392, 3.223, 10.189], [3.061, 1.025, 9.289], [9.21, 0.554, 8.078], [8.287, 7.394, 8.32], [1.168, 3.444, 11.288], [6.299, 2.237, 5.688], [8.869, 8.301, 5.301], [1.942, 8.546, 10.692], [10.222, 1.77, 7.609], [8.391, 4.324, 12.272], [6.634, 0.225, 12.099], [6.842, 4.298, 11.799], [7.6, 8.695, 7.588], [9.039, 0.214, 9.625], [2.43, 9.941, 7.212], [9.556, 4.557, 13.381], [6.082, 2.823, 18.39], [7.722, 8.289, 17.133], [6.326, 5.877, 18.865], [6.294, 9.037, 22.688], [7.522, 1.664, 15.271], [2.556, 7.887, 18.339], [2.796, 9.04, 22.69], [9.88, 2.712, 18.749], [9.956, 7.928, 18.503], [9.708, 9.454, 17.257], [9.706, 3.601, 14.65], [4.541, 6.634, 20.685], [1.091, 10.281, 16.927], [2.877, 5.811, 14.356], [4.539, 2.636, 22.261], [9.793, 6.598, 22.646], [1.043, 9.359, 20.876], [2.793, 3.785, 22.699], [6.363, 6.381, 15.071], [6.29, 1.343, 22.632], [2.742, 0.141, 19.043], [2.793, 10.474, 21.156], [1.035, 1.388, 20.676], [6.295, 10.474, 21.159], [4.539, 1.384, 20.676], [9.12, 0.989, 14.268], [9.794, 10.478, 21.162], [9.794, 9.042, 22.694], [9.76, 5.424, 19.02], [4.544, 9.357, 20.87], [8.043, 1.387, 20.68], [4.545, 7.89, 22.266], [1.058, 1.512, 18.446], [8.065, 1.803, 18.578], [1.04, 2.636, 22.266], [4.353, 6.63, 18.475], [6.288, 3.785, 22.689], [1.082, 6.525, 18.509], [8.224, 6.705, 18.514], [8.162, 7.267, 15.13], [8.046, 7.89, 22.267], [4.917, 8.424, 17.629], [6.291, 5.225, 21.165], [2.792, 5.226, 21.172], [6.268, 9.854, 17.167], [8.314, 5.736, 16.746], [1.044, 7.892, 22.271], [9.791, 1.346, 22.637], [6.311, 0.124, 15.379], [9.817, 0.176, 19.01], [4.404, 0.462, 17.09], [9.793, 5.228, 21.173], [8.046, 6.636, 20.684], [3.015, 9.465, 17.223], [6.384, 0.252, 18.999], [4.448, 5.762, 16.735], [8.044, 4.11, 20.879], [8.047, 9.359, 20.874], [2.77, 5.465, 19.095], [2.793, 6.597, 22.642], [8.097, 2.923, 16.847], [2.789, 1.343, 22.627], [1.042, 4.112, 20.884], [6.296, 6.595, 22.637], [4.36, 6.889, 14.849], [0.788, 2.336, 16.543], [4.538, 4.108, 20.874], [8.041, 2.639, 22.266], [9.79, 3.787, 22.698], [4.402, 1.747, 18.643], [2.716, 2.676, 18.494], [1.039, 6.639, 20.688], [4.51, 7.495, 12.878], [0.492, 4.142, 12.557], [6.339, 4.496, 16.572], [0.583, 1.538, 14.544], [10.014, 4.114, 16.932], [1.227, 7.197, 14.188], [3.113, 8.424, 15.448], [0.834, 5.876, 16.71], [6.29, 3.13, 14.979], [8.201, 0.411, 17.051]]}, "structure_after_r2SCAN": {"cell_angstrom": [10.5, 10.5, 28.0], "elements": "Si O O Si O O Si O O O O O O O O O O O Si Si O Si O O O O Si Si O O Si O O Si Si O Si O Si Si O O O O Si Si O O O O O O O Si Si O O O Si Si Si O O Si O O O Si O O O Si O O O O Hf O O O O Hf O O O O Hf O O O O O O Hf O Hf O O Hf O O O O Hf Hf Hf Hf Hf O Hf Hf Hf Hf O Hf Hf Hf O Hf O O O O Hf O Hf O O O O O O O O O O Hf O O Hf O Hf O O O O Dy La Dy La O O O O", "tags": "0010011010001101100100001001101110110010011110000110110111001001011101011112112111121122221212222122122211212111212211221112211122121222112221121111111111", "positions_angstrom": [[9.808, 4.388, 6.097], [6.827, 3.411, 7.891], [1.656, 7.348, 11.604], [0.954, 9.727, 6.544], [6.502, 7.398, 5.548], [4.862, 6.798, 10.034], [2.898, 4.424, 9.06], [2.878, 5.903, 8.453], [8.687, 7.874, 9.772], [0.759, 0.532, 5.558], [5.803, 4.938, 6.1], [9.678, 7.114, 7.552], [6.162, 5.77, 12.149], [4.235, 1.189, 11.667], [9.866, 4.404, 7.712], [2.934, 8.304, 9.275], [7.354, 8.837, 13.795], [4.779, 7.23, 7.385], [6.358, 0.833, 6.532], [7.347, 9.357, 12.299], [8.28, 4.0, 5.702], [10.03, 7.358, 5.989], [0.396, 3.266, 5.604], [7.738, 0.859, 7.431], [6.55, 4.363, 10.157], [0.888, 8.255, 5.863], [6.811, 3.658, 6.294], [9.45, 9.226, 10.325], [2.444, 9.891, 11.335], [4.859, 0.7, 7.248], [0.147, 3.409, 8.635], [6.571, 8.323, 11.296], [6.053, 2.923, 12.152], [3.263, 0.778, 7.683], [5.849, 3.327, 9.176], [2.418, 4.271, 10.602], [3.914, 7.117, 8.728], [10.159, 9.804, 7.566], [5.796, 1.519, 11.43], [6.037, 6.415, 6.743], [4.265, 3.652, 8.71], [9.383, 6.112, 13.631], [5.928, 1.828, 9.807], [1.645, 3.716, 8.292], [5.468, 7.143, 11.566], [0.844, 1.93, 6.409], [7.196, 6.24, 7.902], [6.655, 10.052, 5.551], [10.175, 5.834, 5.422], [1.752, 1.931, 11.544], [9.96, 8.464, 15.169], [2.39, 1.992, 6.972], [0.497, 9.07, 9.987], [2.879, 0.855, 10.908], [7.415, 8.677, 5.945], [8.93, 9.384, 11.819], [10.427, 3.169, 10.16], [3.026, 1.012, 9.278], [9.21, 0.554, 8.078], [8.287, 7.394, 8.32], [1.187, 3.442, 11.255], [6.299, 2.237, 5.688], [8.869, 8.301, 5.301], [1.92, 8.509, 10.596], [10.222, 1.77, 7.609], [8.374, 4.216, 12.073], [6.747, 0.348, 11.954], [6.776, 4.334, 11.793], [7.6, 8.695, 7.588], [9.027, 0.196, 9.613], [2.43, 9.941, 7.212], [9.492, 4.557, 13.199], [6.13, 2.938, 17.995], [7.807, 8.462, 16.797], [6.43, 6.071, 18.474], [6.383, 9.155, 22.292], [7.839, 2.0, 14.884], [2.691, 8.048, 18.005], [2.885, 9.158, 22.294], [9.98, 2.826, 18.416], [10.08, 8.085, 18.104], [9.774, 9.591, 16.844], [9.665, 3.596, 14.455], [4.63, 6.752, 20.29], [1.155, 10.456, 16.502], [3.06, 5.849, 14.136], [4.628, 2.754, 21.866], [9.882, 6.716, 22.251], [1.132, 9.477, 20.481], [2.882, 3.903, 22.303], [6.396, 6.53, 14.856], [6.379, 1.461, 22.237], [2.821, 0.243, 18.635], [2.882, 10.592, 20.76], [1.124, 1.506, 20.281], [6.384, 10.592, 20.764], [4.628, 1.502, 20.28], [9.38, 1.035, 13.988], [9.883, 10.596, 20.767], [9.883, 9.16, 22.298], [9.874, 5.58, 18.639], [4.633, 9.475, 20.475], [8.132, 1.505, 20.284], [4.634, 8.008, 21.87], [1.169, 1.654, 18.103], [8.183, 1.872, 18.21], [1.129, 2.754, 21.871], [4.452, 6.793, 18.106], [6.377, 3.903, 22.293], [1.193, 6.687, 18.145], [8.338, 6.889, 18.17], [8.2, 7.349, 14.887], [8.135, 8.008, 21.871], [4.986, 8.491, 16.882], [6.38, 5.343, 20.77], [2.88, 5.344, 20.776], [6.337, 10.075, 16.616], [8.419, 5.885, 16.432], [1.132, 8.01, 21.876], [9.88, 1.464, 22.241], [6.402, 0.657, 14.985], [9.873, 0.299, 18.611], [4.442, 0.571, 16.649], [9.882, 5.346, 20.777], [8.135, 6.754, 20.288], [3.066, 9.587, 16.819], [6.446, 0.326, 18.529], [4.499, 5.787, 16.467], [8.133, 4.228, 20.484], [8.136, 9.477, 20.478], [2.868, 5.625, 18.702], [2.882, 6.715, 22.247], [8.185, 3.098, 16.589], [2.878, 1.461, 22.232], [1.131, 4.23, 20.489], [6.385, 6.712, 22.241], [4.402, 7.051, 14.714], [0.959, 2.551, 16.256], [4.627, 4.225, 20.478], [8.13, 2.757, 21.87], [9.879, 3.905, 22.303], [4.495, 1.84, 18.252], [2.826, 2.796, 18.196], [1.128, 6.757, 20.293], [4.53, 7.671, 12.726], [0.492, 4.227, 12.444], [6.458, 4.657, 16.273], [0.861, 1.541, 14.346], [10.104, 4.246, 16.664], [1.244, 7.075, 14.005], [2.941, 8.513, 15.082], [0.919, 6.022, 16.338], [6.801, 3.606, 14.46], [8.317, 0.557, 16.614]]}, "notes_on_the_results": {"known_limit": "Where our DFT code holds a lanthanide's 4f shell in the core, it uses pslibrary's PAW files with an added f projector. That projector was set by agreement with VASP, so a repeat in VASP isn't wholly independent. "}, "run_times": ["melt and quench of 2 cells with the learned potential PET-MAD, 64 runs (154 atoms): 1,974 to 5,751 s each on 4 vCPUs (AMD EPYC, Intel Xeon).", "r²SCAN relaxation in our DFT code, 128 runs (154 atoms): 101 to 719 s each on 16 vCPUs (AMD EPYC, Intel Xeon).", "HSE06 single point in our DFT code, 4 runs (154 atoms): 476 to 935 s each on 16 vCPUs (AMD EPYC, Intel Xeon)."]}